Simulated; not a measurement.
{"formula": "ScB2", "space_group": "P6/mmm", "property": "dilute substitutional solute", "of": {"solute": "Ni"}, "method": {"name": "r²SCAN supercell, relaxed in a fixed cell and corrected for its strain", "program": "dft", "known_error": "In pure non-magnetic metals, plain r²SCAN missed 22 measured heats of solution by 0.13 eV on average and up to 0.5, 32 changes of volume by 0.6 Å³ and up to 3.8, with transition metals' the worst, and 18 bindings with a vacancy by 0.07 eV and up to 0.2, and all three heats at saturation were 0.3 to 0.7 eV too high; no compound was checked."}, "notes": ["One atom of Ni took the place of one of Sc or B in a supercell of 81 atoms that repeats every 9.4 Å, and the atoms were relaxed in the fixed cell. Each of two unlike sites was calculated."], "values": {"replaces": "Sc", "heat_of_solution_from_its_element_eV": 0.59, "chemical_potential_of_the_replaced_atom_for_that_heat_from_its_element_eV": -2.66, "heat_of_solution_at_saturation_eV": 1.53, "change_of_volume_Å3_per_solute_atom": -6.7}, "structure": {"cell": {"a": 3.142, "c": 3.526}, "sites": [["Sc", "1a", 0, 0, 0], ["B", "2d", "1/3", "2/3", 0.5]], "relaxed_in": "r²SCAN", "starting_structure": "a measured one from the Crystallography Open Database"}, "ground_state": {"method": "r²SCAN", "program": "dft", "energy_above_hull_meV_per_atom": 0, "magnetic_order": "none"}, "notes_on_the_results": {"notes": ["Its heat of solution on Sc is 0.59 eV, counted from ferromagnetic fcc Ni (space group Fm-3m). That is for the growth of the host that favours the solute most, with a chemical potential, counted from the element at 0 K, of −2.66 eV for Sc, in equilibrium with solid ScB₁₂ from the Materials Project. The heat would be 1.20 eV on B, in the growth that favours each. So those differences needn't be site preferences. The Ni prefers the site of Sc to that of B by 1.94 eV where the host is grown poorest in Sc, and the site of B to that of Sc by 2.05 eV where it is poorest in B. At saturation the heat on Sc is 1.53 eV, with chemical potentials, counted from the elements at 0 K, of −0.24 eV for Ni and −1.96 eV for Sc, in equilibrium with solid Sc₂NiB₆ from OQMD. That heat depends on how stable solid Sc₂NiB₆ really is, for which only a predicted structure was used. The higher the heat at saturation, the less dissolves.", "With the Ni on Sc, relaxing moves the nearest atoms: 12 B by under 0.01 Å. The Ni stays on the site, and as nearest neighbours has 12 B at 2.53 Å. By the cell's stress and the host's bulk modulus, each atom of Ni would shrink the crystal by 6.7 Å³, or 67% of a mean atom's volume. For the fixed cell's strain, 0.02 eV has been taken off its energy there. For a large misfit, larger cells changed the heats by up to 0.2 eV in our three tests, and may change them by more. The Ni has next to no moment.", "On B the Ni would change the volume by +8.4 Å³, and has 3 B at 1.97 Å.", "No site between the atoms was calculated. Each cell was relaxed again after the Ni had been pushed 0.3 Å off its place, so that no symmetry could hold it. That gained no more than 0.02 eV. A lower form may still have been missed. Zero-point motion and the entropy of vibrations are left out."]}, "run_times": {"this_property": ["Choice of a supercell: 3 s on 16 vCPUs (Intel Xeon).", "r²SCAN single point, 3 runs (3 atoms, 18×18×18 k-mesh): 8 s each on 4 vCPUs (AMD EPYC), summing to 24 s.", "r²SCAN single point, 4 runs (81 atoms): from 28 s (6×6×6 k-mesh) to 40 s (3×3×3 k-mesh, spin-polarised) on 16 vCPUs (AMD EPYC), summing to 2.3 min.", "r²SCAN relaxation in a fixed cell, 9 runs (81 atoms, 3×3×3 k-mesh): from 16 s (4 steps) to 94 s (6 steps) on 16 vCPUs, summing to 6.5 min.", "Together these used 2.4 vCPU-hours.", "Its runs, timed or not, include those on the perfect crystal, but not any shared ones behind its elements' energies and its competing phases."]}}